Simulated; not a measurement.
{"formula": "Ga2SbAs", "space_group": "I-42d", "property": "surface energy and band edges", "of": {"face": "(1 1 0)", "termination": "Ga, with SbAs at 0.10 Å beneath it as cut"}, "method": {"name": "r²SCAN+rVV10 on a slab, with HSE06 for the band edges that are marked so", "program": "dft", "known_error": "In our tests on ten faces, ionisation energies were on average 0.4 eV off in HSE06 and 0.8 in r²SCAN, and up to 1.1 and 1.7 too low (MgO), and seven faces' affinities 0.3 and 0.4 eV off on average, and up to 0.9 and 1.2; the surface energy is untested."}, "notes": ["The cut breaks 4.1 Ga–As (2.46 Å) and 4.1 Ga–Sb (2.63 Å) bonds per nm², for the two new faces together.", "The slab is bare and stoichiometric. A learned potential (PET-OMat) chose its cut and starting positions, from which r²SCAN+rVV10 relaxed it, with its middle held. A reconstruction may have been missed.", "The remaining notes are on the crystal's structure and ground state.", "Without spin–orbit coupling, a narrow gap in r²SCAN+rVV10 of a compound of Sb, Te, Hg or Tl can be too wide as well as too narrow.", "With spin–orbit coupling a gap in r²SCAN+rVV10 is usually too narrow, so it needn't be nearer the real one than the gap without."], "structure": {"cell": {"a": 5.88, "c": 11.717}, "sites": [["Ga", "8d", 0.2749, 0.25, 0.125], ["Sb", "4a", 0, 0, 0], ["As", "4b", 0, 0, 0.5]], "relaxed_in": "r²SCAN+rVV10", "starting_structure": "a calculated one from the Alexandria database", "slab": {"atoms": 40, "thickness_A": 20.8, "surface_cell": {"a": 7.18, "b": 7.18, "gamma": 109.3}}}, "values": {"surface_energy_J_per_m2": 0.76, "ionisation_energy_eV": 4.86, "electron_affinity_eV": 4.16, "ionisation_energy_hse06_eV": 5.0, "electron_affinity_hse06_eV": 3.93, "gap_at_face_eV": 0.7, "tensile_surface_stress_averaged_over_directions_N_per_m": 0.6, "outer_atoms_move_out_from_slab_middle_A": {"Ga": -0.52}}, "ground_state": {"method": "r²SCAN+rVV10", "program": "dft", "energy_above_hull_meV_per_atom": 17, "magnetic_order": "none"}, "notes_on_the_results": {"notes": ["The values leave out spin–orbit coupling, which takes the crystal's gap from 0.70 to 0.55 eV, and can move both band edges."]}, "run_times": {"this_property": ["The learned potential PET-OMat, first guess at the structure, which DFT may not use (8 atoms): 9 s on 4 vCPUs (AMD EPYC).", "The learned potential PET-OMat, screening and relaxations of candidate slabs, 4 runs (at most 128 atoms): from 45 s (1 face) to 3.3 min (13 faces) on 16 vCPUs, summing to 6.1 min.", "r²SCAN+rVV10 relaxation in a fixed cell, 11 runs (cell with vacuum): from 31 s (24 atoms, 16 k-points, 4 steps) to 2.9 min (48 atoms, 8 k-points, 14 steps) on 16 vCPUs (AMD EPYC), summing to 16 min.", "r²SCAN+rVV10 single point, 19 runs: from 17 s (24 atoms, 12 k-points, cell with vacuum) to 6.9 min (64 atoms, 50 k-points, cell with vacuum) on 16 vCPUs (AMD EPYC), summing to 25 min.", "r²SCAN+rVV10 single point, 6 runs: from 15 s (8 atoms, 144 k-points) to 59 s (16 atoms, 105 k-points) on 4 vCPUs (AMD EPYC), summing to 3.2 min.", "r²SCAN+rVV10 single point with band energies, 4 runs (cell with vacuum): from 65 s (32 atoms, 25 k-points, bands at 28 k-points) to 3.3 min (64 atoms, 15 k-points, bands at 22 k-points) on 16 vCPUs (AMD EPYC), summing to 8.3 min.", "r²SCAN+rVV10 single point with band energies, 2 runs (8 atoms, bands at 1 k-point): 8 s (75 k-points) and 9 s (5×5×5 k-mesh) on 4 vCPUs (AMD EPYC).", "HSE06 single point with band energies (8 atoms, 75 k-points, bands at 3 k-points): 31 s on 16 vCPUs (Intel Xeon).", "HSE06 single point, 3 runs (24 atoms, cell with vacuum): from 6.7 min (9 k-points) to 14 min (12 k-points) on 16 vCPUs (AMD EPYC), summing to 28 min.", "HSE06 single point, 2 runs (48 atoms, 6 k-points, cell with vacuum): 31 to 45 min each on 32 vCPUs (AMD EPYC).", "Together these used 63 vCPU-hours.", "These runs were for 5 cuts of its faces together."]}}